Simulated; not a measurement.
{"formula": "C24H16N8O12", "space_group": "P-1", "property": "effective masses", "method": {"name": "r²SCAN+rVV10 without spin–orbit coupling or phonons, as the bare bands' conductivity masses, averaged over each edge's carriers at 300 K", "program": "The DFT code and BoltzTraP2 26.3.1"}, "notes": ["A carrier's mass is the harmonic mean over directions.", "The distance to the next band is the least at one k-point, among the states within 0.1 eV of the edge.", "A density-of-states mass gives the effective density of states at 300 K, and can lie under the conductivity mass where a band isn't parabolic.", "Values are capped at 50 mₑ. A heavier mass is only rough, and the interpolation's noise can make it far too light.", "Coordinates of k are in the reciprocal axes of the conventional cell."], "caution": "Some of these results are doubtful; see the notes after them.", "structure": {"cell": {"a": 4.567, "b": 9.459, "c": 14.615, "alpha": 106.88, "beta": 94.2, "gamma": 94.55}, "sites": [["C", "2i", 0.0066, 0.2375, 0.1726], ["C", "2i", 0.0539, 0.6692, 0.957], ["C", "2i", 0.071, 0.7123, 0.4491], ["C", "2i", 0.0823, 0.7741, 0.2761], ["C", "2i", 0.0871, 0.1515, 0.654], ["C", "2i", 0.0978, 0.18, 0.5665], ["C", "2i", 0.1415, 0.2391, 0.9939], ["C", "2i", 0.1975, 0.1394, 0.128], ["C", "2i", 0.2383, 0.6323, 0.3808], ["C", "2i", 0.2433, 0.6645, 0.2936], ["C", "2i", 0.2656, 0.141, 0.0367], ["C", "2i", 0.4287, 0.584, 0.2184], ["H", "2i", 0.0501, 0.7553, 0.7556], ["H", "2i", 0.0915, 0.8004, 0.2091], ["H", "2i", 0.1659, 0.5943, 0.9878], ["H", "2i", 0.2034, 0.2438, 0.9247], ["H", "2i", 0.2322, 0.1216, 0.5129], ["H", "2i", 0.2965, 0.0664, 0.1633], ["H", "2i", 0.3038, 0.5786, 0.8126], ["H", "2i", 0.3639, 0.5471, 0.3948], ["O", "2i", 0.1013, 0.2549, 0.4027], ["O", "2i", 0.245, 0.6008, 0.5603], ["O", "2i", 0.2645, 0.0188, 0.7519], ["O", "2i", 0.4143, 0.9758, 0.6099], ["O", "2i", 0.4399, 0.5181, 0.7573], ["O", "2i", 0.4485, 0.6175, 0.144], ["N", "2i", 0.0719, 0.6836, 0.5426], ["N", "2i", 0.116, 0.6698, 0.8692], ["N", "2i", 0.2673, 0.04, 0.6734], ["N", "2i", 0.4607, 0.0493, 0.9823]], "relaxed_in": "r²SCAN+rVV10", "starting_structure": "a measured one from the Crystallography Open Database"}, "values": {"electron_mass_mₑ": 7.8, "electron_masses_by_direction_mₑ": {"at 2° from a": 3.3, "at 4° from the normal to the ac plane": 17, "at 7° from c": 44}, "electron_density_of_states_mass_mₑ": 6.7, "effective_density_of_conduction_states_at_300_K_per_cm3": 4.3e+20, "conduction_bottom_at": "zone-boundary point k = (0, 0.5, 0)", "distance_to_the_next_conduction_band_eV": 0.03, "hole_mass_mₑ": "over 50", "hole_masses_by_direction_mₑ": {"along a": 41, "at 5° from b": "over 50", "normal to the ab plane": "over 50"}, "hole_density_of_states_mass_mₑ": 18, "effective_density_of_valence_states_at_300_K_per_cm3": 1.9e+21, "valence_top_at": "near k = (0.37, 0.03, −0.59)", "distance_to_the_next_valence_band_eV": 0.63}, "ground_state": {"method": "r²SCAN+rVV10", "program": "dft", "energy_above_hull_meV_per_atom": 454, "magnetic_order": "none"}, "notes_on_the_results": {"notes": ["Holes, whose edge lies at a point near k = (0.37, 0.03, −0.59): 41.0 mₑ along a, 1600 at 5° from b and 12000 normal to the ab plane, with a harmonic mean of 120. Their density-of-states mass, with all bands and valleys, is 18.2 mₑ. At the edge's own wavevector, the next band lies 0.71 eV lower. Among the states within 0.1 eV of the edge, that vertical distance falls to about 0.63 eV.", "The gap of these bands, 1.81 eV, is well under HSE06's with spin–orbit coupling, 3.03, so their edges may be other states than the real ones, or have other shapes.", "The remaining notes are on the crystal's structure and ground state.", "Its volume ends 8% smaller than in the measured structure from which it began. The calculation leaves out thermal and zero-point expansion.", "In our tests on crystals of molecules, so narrow a gap in r²SCAN+rVV10 was typically 25 to 40% narrower than HSE06's, which may itself be too narrow."], "on_the_method": {"known_error": "We have no test on crystals of molecules or on bands as narrow as its electrons' and holes', whose masses depend strongly on the functional, and whose real carriers often hop as small polarons."}}, "run_times": {"this_property": ["r²SCAN+rVV10 single point with band energies, 5 runs (60 atoms, 20 k-points): from 8 s (bands at 1 k-point) to 60 s (bands at 320 k-points) on 16 vCPUs, summing to 2.9 min.", "BoltzTraP2, band interpolation and Boltzmann transport (60 atoms, 6 bands, 322 irreducible k-points): 3 s on 4 vCPUs (AMD EPYC).", "Together these used 46 vCPU-minutes."]}}